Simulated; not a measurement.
{"formula": "K3BiBr6", "space_group": "P2_1/c", "property": "relaxed structure and formation energy", "method": {"name": "r²SCAN+rVV10", "program": "dft", "known_error": "On compounds with a large volume per atom in our tests, it missed measured formation enthalpies by 0.06 eV per atom and volumes by 1.7% on average. Its competing phases and elements may have used any of our builds. Put on one zero, their energies agreed within 0.13 meV per atom in nine of ten, but about one magnetic run in fifty ended in another state."}, "notes": ["A learned potential took the relaxation's first steps, and DFT finished it. No distortion of lower symmetry was looked for, except any that an order of spins or orbitals brings, so the crystal may be unstable against one.", "The values with spin–orbit coupling rest on a further run, with no atom moved. All the others leave it out. In our tests on four compounds of Pb, formation energies lay 0.12 eV per atom below measured enthalpies on average without the coupling, and 0.03 below with it.", "The hull is built from a list of measured and predicted phases of these elements, in the same method. Most of those were relaxed by a learned potential and then loosely by DFT, which in a few left the potential's cell as it was.", "Without spin–orbit coupling, which lowers free atoms of Tl, Pb, Bi and Po, the cohesive energy is too high.", "A label such as K1 counts that element's sites, in the structure's order.", "The formation energy is relative to bcc K, rhombohedral Bi and solid Br₂.", "Without spin–orbit coupling, the gap in r²SCAN+rVV10 of a compound of Pb, Bi or Po can be far wider than the real one, as it is in PbTe and Bi₂Te₃.", "With spin–orbit coupling a gap in r²SCAN+rVV10 is usually too narrow, so it needn't be nearer the real one than the gap without."], "values": {"formation_energy_eV_per_atom": -1.538, "energy_above_hull_meV_per_atom": 17, "cohesive_energy_eV_per_atom": 2.96, "band_gap_eV": 3.97, "gap_is_direct": false, "least_direct_gap_eV": 4.04, "density_g_per_cm3": 3.8, "volume_Å3_per_atom": 35.2, "magnetic_order": "none", "formation_energy_with_spin_orbit_eV_per_atom": -1.497, "band_gap_with_spin_orbit_eV": 2.91, "least_direct_gap_with_spin_orbit_eV": 2.97, "dimensions_of_bonding": 3, "is_polar": false, "nearest_neighbours_Å": {"Bi–Br": 2.86, "K–Br": 3.18}, "neighbours": {"K1": "6 Br (2 at 3.18, 2 at 3.19 and 2 at 3.21 Å) [KBr₆ octahedron, angles 84 to 96°]", "K2": "8 Br at 3.25 to 4.11 Å [1 more Br at 4.77 Å]", "Bi": "6 Br (4 at 2.86 and 2 at 2.87 Å) [BiBr₆ octahedron]", "Br1": "1 Bi at 2.86 Å and 4 K at 3.18 to 3.79 Å", "Br2": "1 Bi at 2.87 Å and 4 K (3 at 3.21 to 3.44 and 1 at 4.11 Å)", "Br3": "1 Bi at 2.86 Å and 3 K (1 at 3.19 and 2 at 3.25 Å)"}, "lowest_mixture_of_other_formulas": [{"formula": "K2BiBr5", "space_group": "Pnma", "share_of_atoms": 0.8, "formation_energy_eV_per_atom": -1.449, "structure_is_by_analogy": true}, {"formula": "KBr", "space_group": "Fm-3m", "share_of_atoms": 0.2, "formation_energy_eV_per_atom": -1.979, "structure_is_from": "the Materials Project"}], "energy_above_that_mixture_meV_per_atom": 17}, "structure": {"cell": {"a": 7.556, "b": 8.419, "c": 13.155, "beta": 122.73}, "sites": [["K", "2a", 0, 0, 0], ["K", "4e", 0.204, 0.0971, 0.7451], ["Bi", "2d", 0.5, 0, 0.5], ["Br", "4e", 0.1279, 0.1705, 0.4397], ["Br", "4e", 0.2687, 0.707, 0.4244], ["Br", "4e", 0.4095, 0.0576, 0.2621]], "relaxed_in": "r²SCAN+rVV10", "before_relaxation": {"source": "a calculated one from the Open Quantum Materials Database", "space_group": "P2_1/c", "cell": {"a": 7.924, "b": 8.511, "c": 13.756, "beta": 123.73}, "sites": [["K", "2a", 0, 0, 0], ["K", "4e", 0.2099, 0.0812, 0.7414], ["Bi", "2d", 0.5, 0, 0.5], ["Br", "4e", 0.1457, 0.1788, 0.4411], ["Br", "4e", 0.2524, 0.7174, 0.42], ["Br", "4e", 0.4053, 0.0611, 0.2674]]}}, "notes_on_the_results": {"notes": ["Another structure of this formula, one from the Materials Project in space group Fm-3m, lies 114 meV per atom above the crystal.", "No moments survive from a start with parallel spins.", "The band gap is indirect, from the zone-boundary point k = (0, 0.5, 0.5) to the zone-boundary point k = (0.5, 0, 0). The least direct gap lies at the zone-boundary point k = (0.5, 0, 0). Here k is in the reciprocal axes of the conventional cell."]}, "run_times": {"relaxation_and_ground_state": ["The learned potential PET-MAD, first guess at the structure, which DFT may not use (20 atoms): 13 s on 4 vCPUs (Intel Xeon).", "r²SCAN+rVV10 single point, 2 runs (20 atoms): 12 s (12 k-points) and 27 s (18 k-points, spin-polarised) on 4 vCPUs (Intel Xeon).", "r²SCAN+rVV10 relaxation (20 atoms, 18 k-points, 7 steps): 27 s on 4 vCPUs (AMD EPYC 9R45).", "r²SCAN+rVV10 relaxation (20 atoms, 60 k-points, 2 steps): 14 s on 16 vCPUs (Intel Xeon).", "r²SCAN+rVV10 single point with band energies (20 atoms, 18 k-points, bands at 48 k-points): 3 s on one H100 GPU.", "r²SCAN+rVV10 single point with band energies (20 atoms, 18 k-points, bands at 29 k-points): 31 s on 4 vCPUs (Intel Xeon).", "r²SCAN+rVV10+SOC single point with band energies (20 atoms, 12 k-points, bands at 14 k-points): 3 s on one H100 GPU.", "r²SCAN+rVV10+SOC single point with band energies (20 atoms, 12 k-points, with a search for the band edges over many further k-points): 21 s on 16 vCPUs (AMD EPYC).", "Together these used 17 vCPU-minutes and 6 s of an H100."]}}